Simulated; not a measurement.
{"formula": "Sc2ZrCu3", "space_group": "P4/mmm", "property": "magnetic ordering temperature, exchange couplings and magnons", "method": {"name": "r²SCAN linear response, with a classical Monte Carlo", "program": "The DFT code and UppASD 6.0.2"}, "notes": ["The spins are turned slightly, with all the electrons free to relax, and the energy is mapped on E = −Σ J e·e over pairs of unit vectors, so a positive J favours parallel spins.", "The Curie–Weiss temperature is much rougher than an ordering temperature, and can have the wrong sign where couplings compete.", "A coupling's neighbours are the number of such pairs that an atom of its first site has, on average.", "The remaining notes are on the crystal's structure and ground state.", "r²SCAN can give a metal moments that are too large, or that the real one lacks, and can choose the wrong order."], "caution": "Some of these results are doubtful; see the notes after them.", "structure": {"cell": {"a": 3.229, "c": 9.819}, "sites": [["Sc", "2g", 0, 0, 0.3353], ["Zr", "1a", 0, 0, 0], ["Cu", "1d", 0.5, 0.5, 0.5], ["Cu", "2h", 0.5, 0.5, 0.1719]], "relaxed_in": "r²SCAN", "starting_structure": "a calculated one from the Alexandria database"}, "values": {"neel_temperature_K": 151, "mean_field_temperature_K": 281, "curie_weiss_temperature_K": 273, "model_keeps_the_order": true, "magnon_bandwidth_meV": 334, "fastest_magnon_speed_km_per_s": 7.4, "slowest_magnon_speed_km_per_s": 3.7, "mean_spins_with_what_they_induce_μB": {"Zr": 0.86}, "chief_couplings": [{"pair": "Zr–Zr", "distance_Å": 3.23, "neighbours": 4, "spins": "parallel", "J_meV": 19.1}, {"pair": "Zr–Zr", "distance_Å": 4.57, "neighbours": 4, "spins": "parallel", "J_meV": -2.3}, {"pair": "Zr–Zr", "distance_Å": 6.46, "neighbours": 4, "spins": "parallel", "J_meV": 1.0}, {"pair": "Zr–Zr", "distance_Å": 9.69, "neighbours": 4, "spins": "parallel", "J_meV": -1.6}, {"pair": "Zr–Zr", "distance_Å": 9.82, "neighbours": 2, "spins": "opposed", "J_meV": -1.8}, {"pair": "Zr–Zr", "distance_Å": 10.21, "neighbours": 8, "spins": "parallel", "J_meV": 0.7}]}, "ground_state": {"method": "r²SCAN", "program": "dft", "energy_above_hull_meV_per_atom": 23, "magnetic_order": "antiferromagnetic", "kind_of_order_is_decided_in_this_method": false}, "notes_on_the_results": {"notes": ["In this calculation it is a metal.", "All of one atom's couplings add up to: Zr +72.5 meV. In such a sum each counts as positive where it favours this order. The model fades them out between 12 and 24 Å, and each sum is of the faded ones, though the chief couplings are given whole. In the model, parallel spins lie 1.0 meV per spin above this order, with the structure held.", "In the model this order is stable against every small turn, so no spiral, canting or other order lies lower.", "Moments this small change their size as they turn, which the model leaves out, so the temperatures may be wrong by a factor of two or more.", "The magnons are from linear spin-wave theory without anisotropy. The higher magnons would be broadened by the electrons' spin flips. The model holds these small moments at a fixed size, so its magnons may be far off.", "The response is on a k-mesh of 675 points, with a smearing of 0.1 eV.", "A metal's distant couplings converge slowly. In our test on 142 metals of up to 16 atoms, by the force theorem, a k-mesh 1.5 times as fine, with the couplings faded out by 36 Å, changed the mean-field temperature by a median 1%. It changed those stiffnesses and magnon speeds that we would give as values by a median 3%, and one in ten by over 14%, and it reversed the order's stability against small turns in 9 of the metals.", "The remaining notes are on the crystal's structure and ground state.", "The magnetic order is undecided, since the lowest states are too close to rank with confidence."]}, "run_times": {"this_property": ["r²SCAN single point (12 atoms, 72 k-points, spin-polarised, light settings): 13 s on 4 vCPUs (AMD EPYC).", "r²SCAN single point with exchange couplings (12 atoms, 675 k-points, spin-polarised): 7.6 min on 16 vCPUs (Intel Xeon).", "UppASD, classical Heisenberg Monte Carlo temperature scan with the model's ground state and spin waves (2 spins and 588 couplings per cell, supercells of some thousands of spins): 6.2 min on 2 vCPUs (AMD EPYC).", "Together these used 2.2 vCPU-hours."]}}